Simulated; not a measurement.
{"formula": "MgPtAl3", "space_group": "Pnma", "property": "plasma frequency and Fermi velocity", "method": {"name": "r²SCAN", "program": "The DFT code and BoltzTraP2 26.3.1", "known_error": "In our tests on 28 metals, its plasma frequencies missed the measured ones by 13% in the median and were mostly too high, most of all in the magnets Fe and FeSn, at 1.7 and 2.6 times the measured."}, "notes": ["BoltzTraP2 interpolated the bands from 715 irreducible k-points. The sums over the Fermi surface are at 300 K, without spin–orbit coupling. The plasma frequency is Drude's, unscreened. All electrons are taken to have one mean free path λ, which isn't calculated. Correlations that make electrons heavier are left out."], "structure": {"cell": {"a": 8.243, "b": 3.948, "c": 10.895}, "sites": [["Mg", "4c", 0.1606, 0.25, 0.0181], ["Pt", "4c", 0.15, 0.25, 0.6311], ["Al", "4c", 0.0446, 0.25, 0.4137], ["Al", "4c", 0.3229, 0.25, 0.2844], ["Al", "4c", 0.4303, 0.25, 0.7132]], "relaxed_in": "r²SCAN", "starting_structure": "a calculated one from the Alexandria database"}, "values": {"plasma_frequency_eV": 4.27, "rms_fermi_velocity_1e5_m_per_s": 7.04, "resistivity_times_mean_free_path_1e-16_ohm_m2": 20.6, "lowest_plasma_frequency_eV": 3.26, "highest_plasma_frequency_eV": 5.58, "resistivity_times_mean_free_path_along_best_axis_1e-16_ohm_m2": 12.6, "resistivity_times_mean_free_path_along_worst_axis_1e-16_ohm_m2": 33.4}, "ground_state": {"method": "r²SCAN", "program": "dft", "energy_above_hull_meV_per_atom": 73, "magnetic_order": "none"}, "notes_on_the_results": {"notes": ["The plasma frequency is 5.58 eV along b, 3.60 along c and 3.26 along a, with a root mean square of 4.27. On their own k-mesh, these sums have 0.25 states per eV and atom at the Fermi level.", "The resistivity times λ is 12.6 × 10⁻¹⁶ Ω m² along b, 27.7 along c and 33.4 along a, with a harmonic mean of 20.6."]}, "run_times": {"this_property": ["r²SCAN single point with band energies, 7 runs (20 atoms, 120 k-points): from 9 s (bands at 46 k-points) to 70 s (bands at 320 k-points) on 16 vCPUs, summing to 4.8 min.", "BoltzTraP2, band interpolation and Boltzmann transport, 4 runs (20 atoms, 12 bands): from 4 s (46 irreducible k-points) to 9 s (715 irreducible k-points) on 4 vCPUs (AMD EPYC), summing to 22 s.", "Together these used 78 vCPU-minutes."]}}